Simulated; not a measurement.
{"formula": "Pd8GaSe2", "space_group": "P-1", "property": "relaxed structure and formation energy", "method": {"name": "r²SCAN", "program": "dft", "known_error": "On alloys and other crystals with few anions or none in our tests, it missed measured formation enthalpies by 0.05 eV per atom and volumes by 1.5% on average. Its competing phases and elements may have used any of our builds. Put on one zero, their energies agreed within 0.13 meV per atom in nine of ten, but about one magnetic run in fifty ended in another state."}, "notes": ["A learned potential took the relaxation's first steps, and DFT finished it. No distortion of lower symmetry was looked for, except any that an order of spins or orbitals brings, so the crystal may be unstable against one.", "The hull is built from a list of measured and predicted phases of these elements, in the same method. Most of those were relaxed by a learned potential and then loosely by DFT, which in a few left the potential's cell as it was.", "In our tests the cohesive energies of 22 transition metals missed by 0.4 eV per atom on average, and a compound carries its elements' errors in proportion.", "The states at the Fermi level are averaged over about 0.1 eV.", "A label such as Pd1 counts that element's sites, in the structure's order.", "Our list of phases has no other structure of this formula, so none was compared."], "values": {"formation_energy_eV_per_atom": -0.294, "energy_above_hull_meV_per_atom": 47, "cohesive_energy_eV_per_atom": 3.99, "band_gap_eV": 0.0, "states_at_fermi_level_per_eV_per_atom": 0.45, "unenhanced_sommerfeld_coefficient_mJ_per_K2_per_mol_of_atoms": 1.05, "density_g_per_cm3": 10.38, "volume_Å3_per_atom": 15.7, "magnetic_order": "none", "dimensions_of_bonding": 3, "is_polar": false, "nearest_neighbours_Å": {"Pd–Se": 2.45, "Pd–Ga": 2.53}, "neighbours": {"Pd1": "2 Se at 2.50 and 2.52 Å, 1 Ga at 2.62 Å and 7 Pd at 2.79 to 3.00 Å", "Pd2": "3 Se (1 at 2.45, 1 at 2.67 and 1 at 2.94 Å), 1 Ga at 2.60 Å and 8 Pd at 2.79 to 3.09 Å", "Pd3": "3 Se (1 at 2.51, 1 at 2.75 and 1 at 3.08 Å) and 9 Pd at 2.84 to 3.18 Å", "Pd4": "1 Se at 2.49 Å, 2 Ga at 2.53 and 2.55 Å and 7 Pd at 2.79 to 2.88 Å [1 more Se at 3.22 Å]", "Ga": "8 Pd at 2.53 to 2.62 Å [distorted cube]", "Se": "9 Pd at 2.45 to 3.08 Å"}, "lowest_mixture_of_other_formulas": [{"formula": "Pd7Se4", "space_group": "P2_12_12", "share_of_atoms": 0.5, "formation_energy_eV_per_atom": -0.302, "structure_is_from": "the Materials Project"}, {"formula": "Pd5Ga", "space_group": "Pnma", "share_of_atoms": 0.432, "formation_energy_eV_per_atom": -0.351, "structure_is_by_analogy": true}, {"formula": "Pd13Ga5", "space_group": "C2/m", "share_of_atoms": 0.068, "formation_energy_eV_per_atom": -0.558, "structure_is_from": "the Materials Project"}], "energy_above_that_mixture_meV_per_atom": 47}, "structure": {"cell": {"a": 4.186, "b": 6.385, "c": 7.426, "alpha": 113.06, "beta": 106.51, "gamma": 91.97}, "sites": [["Pd", "2i", 0.1121, 0.4523, 0.1768], ["Pd", "2i", 0.1804, 0.9673, 0.352], ["Pd", "2i", 0.3001, 0.7123, 0.6366], ["Pd", "2i", 0.4744, 0.1846, 0.9343], ["Ga", "1a", 0, 0, 0], ["Se", "2i", 0.2981, 0.3311, 0.6613]], "relaxed_in": "r²SCAN", "before_relaxation": {"source": "a calculated one from the Alexandria database", "space_group": "P-1", "cell": {"a": 4.254, "b": 6.406, "c": 7.458, "alpha": 112.69, "beta": 106.53, "gamma": 92.8}, "sites": [["Pd", "2i", 0.1215, 0.4537, 0.1785], ["Pd", "2i", 0.1821, 0.9671, 0.3524], ["Pd", "2i", 0.2934, 0.7154, 0.6365], ["Pd", "2i", 0.4783, 0.1884, 0.9349], ["Ga", "1a", 0, 0, 0], ["Se", "2i", 0.2872, 0.3328, 0.6606]]}}, "notes_on_the_results": {"notes": ["Through its 2 Se, Pd1 shares edges with 2 Pd, and corners with 12 Pd (Pd–Se–Pd 70 to 152°). Through their 3 Se, Pd2 and Pd3 each share edges with 4 Pd, and corners with 16 Pd (Pd–Se–Pd 61 to 152°). Through its 1 Se, Pd4 shares corners with 8 Pd (Pd–Se–Pd 61 to 138°). That count leaves out Ga.", "The formation energy is relative to fcc Pd (ferromagnetic in r²SCAN, unlike the real metal; the moments lower that metal by about 10 meV per Pd atom), α-Ga and trigonal Se.", "The relaxed crystal is itself among the listed phases, one from Alexandria.", "No lower state came from starting with parallel spins."]}, "run_times": {"relaxation_and_ground_state": ["The learned potential PET-MAD, first guess at the structure, which DFT may not use (11 atoms): 15 s on 4 vCPUs (Intel Xeon).", "r²SCAN single point, 5 runs (11 atoms): from 12 s (54 k-points, spin-polarised) to 2.0 min (560 k-points) on 4 vCPUs, summing to 4.5 min.", "r²SCAN relaxation (11 atoms, 225 k-points, 6 steps): 45 s on 4 vCPUs (Intel Xeon 6975P-C).", "r²SCAN single point with band energies (11 atoms, 240 k-points, bands at 697 k-points): 69 s on 4 vCPUs (Intel Xeon 6975P-C).", "Together these used 27 vCPU-minutes."]}}